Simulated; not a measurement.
{"property": "energy of a planar fault in a random alloy", "host": "CdTe", "host_structure": "zinc-blende", "alloy": "CdTe(1−x)Se(x) at x = 0.5", "fault": "intrinsic stacking fault on (1 1 1)", "series": ["The intrinsic stacking fault on (1 1 1) in zinc-blende CdTe(1−x)Se(x)"], "definition": "The energy is the excess over the same cell before it slips, for each unit of area. It's the mean over six planes, each slipped in turn in its three directions, with no atoms changing places, and so with no segregation. The alloy is taken as random, in the host's structure, and needn't be stable so.", "method": "r²SCAN, with plane waves and PAW, in a leaning periodic cell of 144 atoms with no vacuum, and one fault in its 22 Å. The cell is a special quasirandom one of our own making, with as many guests in each plane, annealed so that their pairs, and the changes in those on slipping, are near a random alloy's. Its volume and atoms were relaxed. After each slip the atoms and the cell's height relaxed again. The plane waves faded out smoothly about a cutoff of 450 eV, with Gaussian smearing of 0.02 eV, and energies are taken to zero width. The k-mesh was 2×2×1, shifted off Γ. The DFT code's search for lower electronic states ran on each final structure, and included magnetic ones. HSE06 and PBEsol repeated every slip as single points on r²SCAN's structures, at 300 and 300 eV. The structures were scaled by 0.990 for PBEsol, which brings the pure host to that functional's own volume. There is no spin–orbit coupling, and no vibration or temperature. r²SCAN took 3 such cells, from different seeds, and the energy is their mean. The other methods took the first alone, and add r²SCAN's change from that to the mean. The details below are the first's.", "known_errors": "The changes from the pure host missed their check against six measured alloys, of Cu, Ag, Ni and Ge. All fell, as measured, but five fell too far, and the median error was 91% (19 mJ/m²). In Cu that can take the energy below zero, where the measured ones stay positive. The one semiconductor was GeSi, whose measured change is within its own error. Real alloys needn't be random. Denser k-meshes moved three metallic alloys' energies by about 2 mJ/m² or less, which is up to a third of a small one. Six pure metals in this short cell were within 3 mJ/m² of their own records, which is 16% for Ag. Dilute cells from different seeds can be alike, and then understate the error.", "fault_energy_mJ_per_m2": {"r2SCAN": 4.2, "HSE06": 4.0, "PBEsol": 7.0}, "agreement": "The methods agree on the sign. They span 3, or 59% of their mean size.", "by_cell_r2SCAN_mJ_per_m2": [4.3, 3.7, 4.5], "by_slip_mJ_per_m2": {"r2SCAN": [6.4, 2.9, 4.8, 0.6, 6.0, 4.2, 4.7, 1.7, 4.0, 1.2, 7.5, 2.8, 3.0, 6.5, 6.0, 6.3, 5.1, 3.4], "HSE06": [6.1, 2.7, 4.9, 0.5, 5.9, 4.1, 4.7, 1.7, 3.9, 1.1, 7.2, 2.8, 2.9, 6.3, 5.7, 6.1, 4.9, 3.4], "PBEsol": [9.3, 5.7, 7.8, 3.4, 8.9, 7.1, 7.6, 4.7, 6.9, 4.1, 10.3, 5.7, 5.8, 9.3, 8.7, 9.1, 7.9, 6.2]}, "standard_deviation_of_single_slips_r2SCAN_mJ_per_m2": 2.0, "at_the_fault_r2SCAN": {"on_the_coarser_mesh_mJ_per_m2": 4.3, "expansion_along_the_normal_ang": 0.009, "bonds_across_a_plane": {"Cd–Se": {"count": 18.0, "mean_ang": 2.675}, "Cd–Te": {"count": 18.0, "mean_ang": 2.825}}}, "before_the_slip_r2SCAN": {"a_ang": 6.343, "a_over_the_host's": 0.9673, "bonds_in_the_cell": {"Cd–Se": {"count": 144.0, "mean_ang": 2.676}, "Cd–Te": {"count": 144.0, "mean_ang": 2.823}}, "mean_bader_charges_e": {"Cd": 0.72, "Se": -0.82, "Te": -0.62}, "cell_ang": [[13.456, -7.769, 0.0], [0.0, 15.537, 0.0], [0.0, 0.0, 21.973]], "atoms_ang": ["Cd 2.150 1.178 0.481", "Cd 4.640 5.211 0.379", "Cd 6.576 1.384 0.371", "Cd 8.965 5.156 0.294", "Cd 11.247 1.448 0.513", "Cd -0.140 12.987 0.495", "Cd 2.446 9.013 0.580", "Cd 4.474 -2.460 0.490", "Cd 6.791 8.911 0.409", "Cd 8.984 -2.540 0.474", "Cd 11.176 -6.629 0.579", "Cd 0.011 5.177 0.420", "Se 2.157 1.204 3.168", "Te 4.494 5.173 3.192", "Te 6.661 1.264 3.178", "Te 9.022 5.209 3.134", "Se 11.278 1.367 3.187", "Se -0.004 12.969 3.162", "Se 2.271 9.146 3.235", "Se 4.390 -2.634 3.173", "Te 6.725 9.053 3.248", "Te 8.986 -2.587 3.279", "Se 11.274 -6.525 3.251", "Te 0.003 5.181 3.241", "Cd 4.298 2.505 4.100", "Cd 6.747 6.430 4.305", "Cd 9.038 2.550 4.048", "Cd 11.331 6.492 4.131", "Cd 0.032 10.425 3.981", "Cd 2.222 -1.337 4.008", "Cd 4.422 10.417 4.205", "Cd 6.553 -1.407 4.081", "Cd 9.103 -5.264 4.178", "Cd 11.228 -1.120 4.157", "Cd 0.020 2.492 4.141", "Cd 2.263 6.630 4.099", "Te 4.434 2.623 6.925", "Se 6.736 6.537 6.959", "Te 8.964 2.651 6.869", "Se 11.196 6.561 6.794", "Te 0.020 10.384 6.810", "Te 2.221 -1.340 6.835", "Se 4.526 10.314 6.900", "Te 6.729 -1.399 6.890", "Se 9.012 -5.228 6.853", "Se 11.220 -1.332 6.823", "Se -0.048 2.572 6.824", "Te 2.270 6.496 6.914", "Cd -0.092 0.045 7.703", "Cd 2.072 3.840 7.863", "Cd 4.487 -0.016 7.877", "Cd 6.701 4.035 7.890", "Cd 9.071 -0.047 7.710", "Cd 11.245 4.072 7.732", "Cd -0.115 7.731 7.757", "Cd 2.360 11.558 7.880", "Cd 4.568 7.825 7.896", "Cd 6.776 -4.075 7.778", "Cd 8.993 7.773 7.680", "Cd 11.207 -3.901 7.626", "Te 0.082 -0.029 10.517", "Se 2.296 3.922 10.536", "Se 4.498 0.005 10.528", "Se 6.644 3.966 10.571", "Te 8.896 -0.026 10.518", "Te 11.218 3.947 10.554", "Te 0.062 7.756 10.567", "Se 2.317 11.629 10.554", "Se 4.490 7.783 10.581", "Se 6.645 -3.955 10.458", "Te 8.876 7.734 10.505", "Te 11.243 -3.892 10.462", "Cd 2.375 1.391 11.349", "Cd 4.453 5.238 11.457", "Cd 6.612 1.414 11.341", "Cd 8.855 5.114 11.582", "Cd 11.195 1.286 11.459", "Cd 0.148 12.867 11.550", "Cd 2.358 9.122 11.483", "Cd 4.512 -2.561 11.294", "Cd 6.622 9.119 11.483", "Cd 8.825 -2.724 11.366", "Cd 11.197 -6.535 11.439", "Cd 0.115 5.101 11.530", "Te 2.279 1.369 14.165", "Se 4.467 5.249 14.155", "Te 6.728 1.431 14.176", "Se 8.962 5.217 14.248", "Te 11.272 1.353 14.264", "Se -0.005 12.897 14.231", "Se 2.252 9.026 14.169", "Te 4.440 -2.645 14.112", "Se 6.676 8.994 14.150", "Te 8.943 -2.676 14.185", "Te 11.161 -6.547 14.252", "Se 0.107 5.204 14.191", "Cd 4.489 2.777 15.220", "Cd 6.704 6.459 14.995", "Cd 9.000 2.732 15.218", "Cd 11.237 6.326 15.189", "Cd 0.174 10.396 15.159", "Cd 2.138 -1.300 15.067", "Cd 4.475 10.207 15.015", "Cd 6.683 -1.233 15.080", "Cd 8.802 -5.312 15.195", "Cd 11.319 -1.371 14.991", "Cd -0.034 2.690 15.059", "Cd 2.291 6.508 15.086", "Se 4.515 2.649 17.888", "Te 6.749 6.449 17.829", "Se 9.023 2.692 17.883", "Se 11.192 6.399 17.889", "Se -0.016 10.370 17.835", "Te 2.174 -1.272 17.889", "Te 4.458 10.300 17.827", "Te 6.709 -1.221 17.891", "Se 8.930 -5.269 17.861", "Te 11.275 -1.288 17.810", "Te -0.005 2.570 17.867", "Se 2.278 6.481 17.777", "Cd -0.161 -0.066 18.894", "Cd 2.315 3.963 18.684", "Cd 4.416 0.142 18.857", "Cd 6.760 3.796 18.775", "Cd 9.037 0.163 18.679", "Cd 11.258 3.870 18.791", "Cd 0.147 7.829 18.681", "Cd 2.147 11.598 18.777", "Cd 4.418 7.678 18.840", "Cd 6.793 -3.924 18.732", "Cd 9.062 7.760 18.804", "Cd 11.080 -3.944 18.710", "Se -0.080 -0.040 21.578", "Te 2.322 3.841 21.497", "Se 4.405 0.051 21.540", "Se 6.764 3.892 21.439", "Te 8.963 0.115 21.504", "Se 11.201 3.929 21.474", "Te 0.082 7.846 21.513", "Te 2.199 11.666 21.589", "Se 4.549 7.733 21.511", "Te 6.707 -3.921 21.541", "Se 9.013 7.713 21.486", "Te 11.192 -3.996 21.523"]}, "run_times": ["r²SCAN relaxation of the perfect crystal, in the DFT code (2 atoms): 9 s on 8 vCPUs (AMD EPYC).", "r²SCAN relaxation and single point of the perfect alloy, in the DFT code, 3 runs (144 atoms): 1,564 to 2,342 s each on 16 vCPUs (AMD EPYC, AMD EPYC 9755).", "r²SCAN relaxation and single point of the alloy, slipped on one plane, in the DFT code, 54 runs (144 atoms): 516 to 4,472 s each on 16 vCPUs (AMD EPYC, AMD EPYC 9755, Intel Xeon).", "HSE06 single points on r²SCAN's structures, in the DFT code (144 atoms): 478 s on one H100.", "PBEsol search for the perfect crystal's volume, in the DFT code (2 atoms): 4 s on 8 vCPUs (AMD EPYC).", "PBEsol single points on r²SCAN's structures, in the DFT code, 19 runs (144 atoms): 120 to 392 s each on 16 vCPUs (AMD EPYC, AMD EPYC 9755, Intel Xeon, Intel Xeon 6975P-C)."]}